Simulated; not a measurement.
{"material": "amorphous P₀.₇Lu₀.₃O₂.₂ on GaN", "family": "amorphous insulators on GaN and silicon carbide", "design": {"channel": "GaN", "host": "P", "guest": "Lu", "share": 0.3, "nitrogen": 0}, "what": "one periodic stack of amorphous P₀.₇Lu₀.₃O₂.₂ and GaN(0001), with two interfaces", "formula": "Ga120Lu11H18N120O88P25", "method": "Quenched from the melt with the learned potential PET-MAD, and partly relaxed in r²SCAN with the channel's inner planes held. The barriers use this stack's line-up, HSE06 edges for the channel, and dielectric-dependent PBE0 edges for the vibrating glass. The channel is two mirrored halves, whose backs are capped with hydrogen and face each other across a gap.", "check_against_measurements": {"summary": "Barriers for holes were compared with 18 photoemission values from three groups, mostly of simple oxides on GaN. A change of insulator within one group's values was 0.63 eV off, against 1.03 eV for predicting no change, but among the metal oxides alone it was hardly better than predicting no change. Barriers for electrons failed the same check (1.6 eV off, no better than no change), and oxynitrides, the interface's own dipole and the other properties are unchecked.", "properties": {"barrier for holes": {"bar": "missed, with an error in a change of 0.63 eV, where 0.5 was allowed and predicting no change gives 1.03", "least_change_taken_as_resolved": "0.65 eV"}}, "failed": {"barrier for electrons": "an error in a change of 1.63 eV, against a bar of 0.50 and 1.60 for predicting no change"}}, "known_limit": "Against 12 measured cases on GaN and SiC, ten of this method's conduction edges were within about 0.8 eV, as often high as low. MgO's was about 3 eV too low, and that of an oxide of Al and Ti 1.5 eV too high. So a change in the barrier for electrons between insulators was no better than predicting none.", "caveats": ["By our own rule, a cell is partly crystallised if its cations' strongest Bragg peak is over half a perfect crystal's. Glassy ones have 0.15 to 0.4 of it, and some lie between.", "The hybrid's gaps of these glasses can miss those of real films by about 2 eV either way. Silica's is 9.9 eV against a measured 8.9 (Afanas'ev and Stesmans, 2000), and MgO's barriers on GaN are 2.3 eV for holes and 0.1 for electrons, against a measured 1.2 and 2.8 (Supardan and colleagues, 2019)."], "quench_ps": 13.8, "partly_crystallised": false, "strongest_bragg_peak_of_the_cations": 0.203, "barriers_ev": {"electrons": 4.428, "holes": 1.584}, "r2scan_gap_at_one_k_point_ev": 1.793, "largest_force_left_ev_angstrom": 0.077, "structure_from_learned_potential": {"lattice_angstrom": [[9.567, 5.524, 0.0], [-9.567, 5.524, 0.0], [0.0, 0.0, 47.27]], "sites_fractional": [["Ga", 0.996, 0.5021, 0.5931], ["Ga", 0.1728, 0.8294, 0.5963], ["Ga", 0.99, 0.9959, 0.5961], ["Ga", 0.1663, 0.3314, 0.5979], ["Ga", 0.3343, 0.6634, 0.5902], ["Ga", 0.3338, 0.1648, 0.5946], ["Ga", 0.4974, 0.4922, 0.59], ["Ga", 0.6609, 0.8212, 0.5908], ["Ga", 0.5015, 0.9981, 0.5887], ["Ga", 0.6665, 0.3323, 0.5928], ["Ga", 0.8275, 0.6585, 0.5943], ["Ga", 0.8317, 0.166, 0.5921], ["N", 0.1667, 0.6656, 0.5797], ["N", 0.3302, 0.9966, 0.58], ["N", 0.1608, 0.1618, 0.5827], ["N", 0.3289, 0.4933, 0.5801], ["N", 0.5004, 0.8302, 0.5776], ["N", 0.4971, 0.3268, 0.5785], ["N", 0.6658, 0.6591, 0.5774], ["N", 0.8277, 0.9946, 0.5799], ["N", 0.6676, 0.1644, 0.5784], ["N", 0.8318, 0.4994, 0.5788], ["N", 0.0015, 0.8311, 0.5845], ["N", 0.0021, 0.3356, 0.5817], ["Ga", 0.1662, 0.6671, 0.5385], ["Ga", 0.3317, 0.9997, 0.5386], ["Ga", 0.1659, 0.1664, 0.5401], ["Ga", 0.332, 0.4982, 0.5385], ["Ga", 0.5006, 0.8329, 0.5371], ["Ga", 0.4998, 0.3319, 0.538], ["Ga", 0.667, 0.6655, 0.5374], ["Ga", 0.8329, 0.9994, 0.5385], ["Ga", 0.6675, 0.1672, 0.5377], ["Ga", 0.8328, 0.5001, 0.5383], ["Ga", 0.0004, 0.8331, 0.5401], ["Ga", 0.0015, 0.3346, 0.5394], ["N", 0.0, 0.5, 0.5251], ["N", 0.1667, 0.8333, 0.5251], ["N", 0.0, 0.0, 0.5251], ["N", 0.1667, 0.3333, 0.5251], ["N", 0.3333, 0.6667, 0.5251], ["N", 0.3333, 0.1667, 0.5251], ["N", 0.5, 0.5, 0.5251], ["N", 0.6667, 0.8333, 0.5251], ["N", 0.5, 0.0, 0.5251], ["N", 0.6667, 0.3333, 0.5251], ["N", 0.8333, 0.6667, 0.5251], ["N", 0.8333, 0.1667, 0.5251], ["Ga", 0.0, 0.5, 0.4837], ["Ga", 0.1667, 0.8333, 0.4837], ["Ga", 0.0, 0.0, 0.4837], ["Ga", 0.1667, 0.3333, 0.4837], ["Ga", 0.3333, 0.6667, 0.4837], ["Ga", 0.3333, 0.1667, 0.4837], ["Ga", 0.5, 0.5, 0.4837], ["Ga", 0.6667, 0.8333, 0.4837], ["Ga", 0.5, 0.0, 0.4837], ["Ga", 0.6667, 0.3333, 0.4837], ["Ga", 0.8333, 0.6667, 0.4837], ["Ga", 0.8333, 0.1667, 0.4837], ["N", 0.1667, 0.6667, 0.4701], ["N", 0.3333, 1.0, 0.4701], ["N", 0.1667, 0.1667, 0.4701], ["N", 0.3333, 0.5, 0.4701], ["N", 0.5, 0.8333, 0.4701], ["N", 0.5, 0.3333, 0.4701], ["N", 0.6667, 0.6667, 0.4701], ["N", 0.8333, 1.0, 0.4701], ["N", 0.6667, 0.1667, 0.4701], ["N", 0.8333, 0.5, 0.4701], ["N", 0.0, 0.8333, 0.4701], ["N", 1.0, 0.3333, 0.4701], ["Ga", 0.1667, 0.6667, 0.4287], ["Ga", 0.3333, 1.0, 0.4287], ["Ga", 0.1667, 0.1667, 0.4287], ["Ga", 0.3333, 0.5, 0.4287], ["Ga", 0.5, 0.8333, 0.4287], ["Ga", 0.5, 0.3333, 0.4287], ["Ga", 0.6667, 0.6667, 0.4287], ["Ga", 0.8333, 1.0, 0.4287], ["Ga", 0.6667, 0.1667, 0.4287], ["Ga", 0.8333, 0.5, 0.4287], ["Ga", 0.0, 0.8333, 0.4287], ["Ga", 1.0, 0.3333, 0.4287], ["N", 0.0, 0.5, 0.4152], ["N", 0.1667, 0.8333, 0.4152], ["N", 0.0, 0.0, 0.4152], ["N", 0.1667, 0.3333, 0.4152], ["N", 0.3333, 0.6667, 0.4152], ["N", 0.3333, 0.1667, 0.4152], ["N", 0.5, 0.5, 0.4152], ["N", 0.6667, 0.8333, 0.4152], ["N", 0.5, 0.0, 0.4152], ["N", 0.6667, 0.3333, 0.4152], ["N", 0.8333, 0.6667, 0.4152], ["N", 0.8333, 0.1667, 0.4152], ["Ga", 0.0, 0.5, 0.3738], ["Ga", 0.1667, 0.8333, 0.3738], ["Ga", 0.0, 0.0, 0.3738], ["Ga", 0.1667, 0.3333, 0.3738], ["Ga", 0.3333, 0.6667, 0.3738], ["Ga", 0.3333, 0.1667, 0.3738], ["Ga", 0.5, 0.5, 0.3738], ["Ga", 0.6667, 0.8333, 0.3738], ["Ga", 0.5, 0.0, 0.3738], ["Ga", 0.6667, 0.3333, 0.3738], ["Ga", 0.8333, 0.6667, 0.3738], ["Ga", 0.8333, 0.1667, 0.3738], ["N", 0.1667, 0.6667, 0.3602], ["N", 0.3333, 1.0, 0.3602], ["N", 0.1667, 0.1667, 0.3602], ["N", 0.3333, 0.5, 0.3602], ["N", 0.5, 0.8333, 0.3602], ["N", 0.5, 0.3333, 0.3602], ["N", 0.6667, 0.6667, 0.3602], ["N", 0.8333, 1.0, 0.3602], ["N", 0.6667, 0.1667, 0.3602], ["N", 0.8333, 0.5, 0.3602], ["N", 0.0, 0.8333, 0.3602], ["N", 1.0, 0.3333, 0.3602], ["H", 0.3333, 1.0, 0.3387], ["H", 0.1667, 0.1667, 0.3387], ["H", 0.3333, 0.5, 0.3387], ["H", 0.5, 0.8333, 0.3387], ["H", 0.6667, 0.6667, 0.3387], ["H", 0.6667, 0.1667, 0.3387], ["H", 0.8333, 0.5, 0.3387], ["H", 0.0, 0.8333, 0.3387], ["H", 1.0, 0.3333, 0.3387], ["Ga", 0.9945, 0.5018, 0.9981], ["Ga", 0.17, 0.8386, 0.0002], ["Ga", 0.9981, 0.0005, 0.0002], ["Ga", 0.1672, 0.3363, 0.0011], ["Ga", 0.3308, 0.6644, 0.0008], ["Ga", 0.3337, 0.1681, 0.0021], ["Ga", 0.4948, 0.5005, 0.0], ["Ga", 0.6638, 0.8315, 0.0039], ["Ga", 0.5001, 0.0013, 0.0024], ["Ga", 0.6683, 0.3377, 0.9998], ["Ga", 0.8341, 0.6693, 0.0008], ["Ga", 0.8383, 0.1665, 0.9983], ["N", 0.1629, 0.6673, 0.0121], ["N", 0.3338, 0.0018, 0.0156], ["N", 0.1651, 0.1674, 0.0134], ["N", 0.332, 0.5007, 0.0156], ["N", 0.4954, 0.8325, 0.0146], ["N", 0.501, 0.3362, 0.0132], ["N", 0.6648, 0.6634, 0.014], ["N", 0.8319, 0.0002, 0.0141], ["N", 0.6719, 0.1697, 0.0121], ["N", 0.8328, 0.5035, 0.0142], ["N", 0.0024, 0.8366, 0.0134], ["N", 0.9986, 0.3366, 0.0124], ["Ga", 0.1657, 0.6664, 0.0543], ["Ga", 0.333, 0.9998, 0.0559], ["Ga", 0.1665, 0.1669, 0.055], ["Ga", 0.3335, 0.5001, 0.0557], ["Ga", 0.4984, 0.8327, 0.0557], ["Ga", 0.5007, 0.3342, 0.0548], ["Ga", 0.6663, 0.665, 0.0553], ["Ga", 0.8338, 0.001, 0.0553], ["Ga", 0.6684, 0.1677, 0.0544], ["Ga", 0.8338, 0.5006, 0.055], ["Ga", 0.0008, 0.834, 0.0549], ["Ga", 0.9997, 0.3342, 0.0543], ["N", 0.0, 0.5, 0.0685], ["N", 0.1667, 0.8333, 0.0685], ["N", 0.0, 0.0, 0.0685], ["N", 0.1667, 0.3333, 0.0685], ["N", 0.3333, 0.6667, 0.0685], ["N", 0.3333, 0.1667, 0.0685], ["N", 0.5, 0.5, 0.0685], ["N", 0.6667, 0.8333, 0.0685], ["N", 0.5, 0.0, 0.0685], ["N", 0.6667, 0.3333, 0.0685], ["N", 0.8333, 0.6667, 0.0685], ["N", 0.8333, 0.1667, 0.0685], ["Ga", 0.0, 0.5, 0.1099], ["Ga", 0.1667, 0.8333, 0.1099], ["Ga", 0.0, 0.0, 0.1099], ["Ga", 0.1667, 0.3333, 0.1099], ["Ga", 0.3333, 0.6667, 0.1099], ["Ga", 0.3333, 0.1667, 0.1099], ["Ga", 0.5, 0.5, 0.1099], ["Ga", 0.6667, 0.8333, 0.1099], ["Ga", 0.5, 0.0, 0.1099], ["Ga", 0.6667, 0.3333, 0.1099], ["Ga", 0.8333, 0.6667, 0.1099], ["Ga", 0.8333, 0.1667, 0.1099], ["N", 0.1667, 0.6667, 0.1234], ["N", 0.3333, 1.0, 0.1234], ["N", 0.1667, 0.1667, 0.1234], ["N", 0.3333, 0.5, 0.1234], ["N", 0.5, 0.8333, 0.1234], ["N", 0.5, 0.3333, 0.1234], ["N", 0.6667, 0.6667, 0.1234], ["N", 0.8333, 1.0, 0.1234], ["N", 0.6667, 0.1667, 0.1234], ["N", 0.8333, 0.5, 0.1234], ["N", 0.0, 0.8333, 0.1234], ["N", 1.0, 0.3333, 0.1234], ["Ga", 0.1667, 0.6667, 0.1648], ["Ga", 0.3333, 1.0, 0.1648], ["Ga", 0.1667, 0.1667, 0.1648], ["Ga", 0.3333, 0.5, 0.1648], ["Ga", 0.5, 0.8333, 0.1648], ["Ga", 0.5, 0.3333, 0.1648], ["Ga", 0.6667, 0.6667, 0.1648], ["Ga", 0.8333, 1.0, 0.1648], ["Ga", 0.6667, 0.1667, 0.1648], ["Ga", 0.8333, 0.5, 0.1648], ["Ga", 0.0, 0.8333, 0.1648], ["Ga", 1.0, 0.3333, 0.1648], ["N", 0.0, 0.5, 0.1784], ["N", 0.1667, 0.8333, 0.1784], ["N", 0.0, 0.0, 0.1784], ["N", 0.1667, 0.3333, 0.1784], ["N", 0.3333, 0.6667, 0.1784], ["N", 0.3333, 0.1667, 0.1784], ["N", 0.5, 0.5, 0.1784], ["N", 0.6667, 0.8333, 0.1784], ["N", 0.5, 0.0, 0.1784], ["N", 0.6667, 0.3333, 0.1784], ["N", 0.8333, 0.6667, 0.1784], ["N", 0.8333, 0.1667, 0.1784], ["Ga", 0.0, 0.5, 0.2198], ["Ga", 0.1667, 0.8333, 0.2198], ["Ga", 0.0, 0.0, 0.2198], ["Ga", 0.1667, 0.3333, 0.2198], ["Ga", 0.3333, 0.6667, 0.2198], ["Ga", 0.3333, 0.1667, 0.2198], ["Ga", 0.5, 0.5, 0.2198], ["Ga", 0.6667, 0.8333, 0.2198], ["Ga", 0.5, 0.0, 0.2198], ["Ga", 0.6667, 0.3333, 0.2198], ["Ga", 0.8333, 0.6667, 0.2198], ["Ga", 0.8333, 0.1667, 0.2198], ["N", 0.1667, 0.6667, 0.2333], ["N", 0.3333, 1.0, 0.2333], ["N", 0.1667, 0.1667, 0.2333], ["N", 0.3333, 0.5, 0.2333], ["N", 0.5, 0.8333, 0.2333], ["N", 0.5, 0.3333, 0.2333], ["N", 0.6667, 0.6667, 0.2333], ["N", 0.8333, 1.0, 0.2333], ["N", 0.6667, 0.1667, 0.2333], ["N", 0.8333, 0.5, 0.2333], ["N", 0.0, 0.8333, 0.2333], ["N", 1.0, 0.3333, 0.2333], ["H", 0.3333, 1.0, 0.2549], ["H", 0.1667, 0.1667, 0.2549], ["H", 0.3333, 0.5, 0.2549], ["H", 0.5, 0.8333, 0.2549], ["H", 0.6667, 0.6667, 0.2549], ["H", 0.6667, 0.1667, 0.2549], ["H", 0.8333, 0.5, 0.2549], ["H", 0.0, 0.8333, 0.2549], ["H", 1.0, 0.3333, 0.2549], ["O", 0.6758, 0.3302, 0.7434], ["P", 0.0093, 0.556, 0.6605], ["O", 0.7795, 0.9554, 0.9277], ["O", 0.6481, 0.8379, 0.8234], ["O", 0.9534, 0.5073, 0.9599], ["O", 0.1671, 0.5644, 0.8061], ["Lu", 0.3439, 0.3062, 0.6638], ["O", 0.9845, 0.008, 0.9614], ["O", 0.6921, 0.0373, 0.7894], ["O", 0.4538, 0.4989, 0.9617], ["Lu", 0.6286, 0.4352, 0.8328], ["P", 0.6625, 0.9855, 0.8195], ["O", 0.2138, 0.8819, 0.9613], ["O", 0.2086, 0.5053, 0.7391], ["O", 0.3998, 0.327, 0.843], ["P", 0.723, 0.6415, 0.7802], ["Lu", 0.0718, 0.3508, 0.672], ["O", 0.6824, 0.3177, 0.6294], ["Lu", 0.3399, 0.6662, 0.8928], ["O", 0.2264, 0.841, 0.7547], ["P", 0.8326, 0.7007, 0.931], ["O", 0.2836, 0.0865, 0.73], ["O", 0.5767, 0.2153, 0.8411], ["O", 0.9941, 0.576, 0.6286], ["O", 0.2454, 0.4217, 0.8322], ["O", 0.6287, 0.8662, 0.7059], ["O", 0.9215, 0.9815, 0.6348], ["O", 0.2385, 0.3001, 0.7501], ["O", 0.6206, 0.0868, 0.6879], ["O", 0.4426, 0.8402, 0.6717], ["P", 0.9436, 0.7328, 0.8211], ["O", 0.466, 0.9437, 0.7296], ["O", 0.1814, 0.3355, 0.637], ["O", 0.9172, 0.4233, 0.7667], ["O", 0.5029, 0.7278, 0.8649], ["O", 0.9936, 0.3691, 0.8362], ["O", 0.6854, 0.6958, 0.926], ["P", 0.3759, 0.8334, 0.6411], ["O", 0.5136, 0.9636, 0.8297], ["P", 0.9812, 0.7163, 0.7062], ["P", 0.4615, 0.0668, 0.8406], ["O", 0.5048, 0.4895, 0.63], ["O", 0.0658, 0.7667, 0.8008], ["O", 0.3488, 0.1461, 0.9635], ["Lu", 0.5031, 0.1542, 0.7219], ["O", 0.8037, 0.5697, 0.7658], ["P", 0.2865, 0.434, 0.7295], ["O", 0.1913, 0.9895, 0.8848], ["O", 0.3873, 0.7728, 0.7715], ["O", 0.6504, 0.6304, 0.8488], ["P", 0.632, 0.6302, 0.6411], ["P", 0.6447, 0.7619, 0.854], ["O", 0.0366, 0.2545, 0.7827], ["Lu", 0.6406, 0.6848, 0.7155], ["O", 0.8819, 0.1635, 0.9596], ["P", 0.2543, 0.2853, 0.834], ["O", 0.6895, 0.3738, 0.9616], ["O", 0.311, 0.497, 0.919], ["Lu", 0.2181, 0.9786, 0.7856], ["O", 0.4435, 0.5155, 0.7304], ["Lu", 0.5347, 0.1758, 0.6544], ["O", 0.8586, 0.1721, 0.6313], ["O", 0.7687, 0.8716, 0.8704], ["P", 0.1409, 0.2117, 0.7753], ["P", 0.3503, 0.0155, 0.9532], ["O", 0.242, 0.8391, 0.6361], ["P", 0.3173, 0.4919, 0.9507], ["P", 0.2966, 0.9511, 0.8931], ["P", 0.773, 0.412, 0.7671], ["O", 0.6308, 0.8087, 0.9663], ["P", 0.3908, 0.8973, 0.7575], ["O", 0.2557, 0.8024, 0.8984], ["O", 0.8385, 0.6976, 0.711], ["O", 0.0104, 0.1283, 0.9149], ["O", 0.2526, 0.2461, 0.8004], ["O", 0.3098, 0.6204, 0.9627], ["O", 0.6083, 0.6239, 0.6725], ["O", 0.9848, 0.6728, 0.6742], ["O", 0.6232, 0.7516, 0.6276], ["O", 0.6926, 0.7207, 0.7589], ["O", 0.4778, 0.0076, 0.9636], ["Lu", 0.8603, 0.2549, 0.803], ["O", 0.2397, 0.3753, 0.6993], ["O", 0.4336, 0.0364, 0.7738], ["O", 0.8067, 0.5527, 0.9232], ["O", 0.9854, 0.8446, 0.8431], ["O", 0.7004, 0.9554, 0.6578], ["O", 0.3724, 0.038, 0.9208], ["O", 0.8156, 0.3312, 0.9204], ["O", 0.1833, 0.1132, 0.6833], ["O", 0.7702, 0.6391, 0.6323], ["O", 0.0258, 0.6392, 0.7254], ["O", 0.5242, 0.7943, 0.9193], ["O", 0.4964, 0.9749, 0.6288], ["O", 0.1915, 0.577, 0.8598], ["P", 0.8611, 0.0606, 0.6505], ["O", 0.1312, 0.1683, 0.8486], ["P", 0.9254, 0.0759, 0.9414], ["O", 0.3621, 0.7009, 0.6287], ["O", 0.0862, 0.0592, 0.7703], ["O", 0.7144, 0.348, 0.7964], ["O", 0.9313, 0.128, 0.6779], ["O", 0.8585, 0.7186, 0.9628], ["P", 0.6478, 0.8128, 0.9347], ["Lu", 0.9938, 0.9803, 0.878], ["Lu", 0.1425, 0.6216, 0.7644], ["O", 0.3267, 0.0298, 0.8262], ["O", 0.8355, 0.7534, 0.8004], ["O", 0.428, 0.0179, 0.8728], ["O", 0.9078, 0.4091, 0.6709], ["O", 0.1533, 0.5785, 0.6679], ["O", 0.0832, 0.8793, 0.7061], ["P", 0.5997, 0.9419, 0.6833], ["O", 0.3355, 0.0026, 0.6863], ["O", 0.7759, 0.0971, 0.8376], ["O", 0.8628, 0.5821, 0.8306], ["O", 0.6003, 0.5253, 0.7952], ["P", 0.8181, 0.4286, 0.9414], ["P", 0.2245, 0.0242, 0.7005], ["P", 0.1422, 0.4878, 0.8337], ["O", 0.4978, 0.283, 0.6869], ["O", 0.363, 0.179, 0.6326], ["O", 0.9367, 0.8124, 0.9124], ["O", 0.1915, 0.3564, 0.9624]]}, "structure_after_r2scan": {"lattice_angstrom": [[9.567, 5.524, 0.0], [-9.567, 5.524, 0.0], [0.0, 0.0, 47.27]], "sites_fractional": [["Ga", 0.9965, 0.5026, 0.5935], ["Ga", 0.1739, 0.8301, 0.5965], ["Ga", 0.9914, 0.997, 0.5964], ["Ga", 0.1673, 0.3328, 0.5982], ["Ga", 0.335, 0.6642, 0.5907], ["Ga", 0.3358, 0.1664, 0.5947], ["Ga", 0.4991, 0.4939, 0.5906], ["Ga", 0.6624, 0.8226, 0.5909], ["Ga", 0.5026, 0.9988, 0.5892], ["Ga", 0.6677, 0.3332, 0.5926], ["Ga", 0.8289, 0.6594, 0.5948], ["Ga", 0.8319, 0.1664, 0.5924], ["N", 0.1676, 0.666, 0.5798], ["N", 0.3317, 0.9975, 0.5801], ["N", 0.162, 0.1629, 0.5828], ["N", 0.3306, 0.4948, 0.5803], ["N", 0.5014, 0.8308, 0.5777], ["N", 0.4988, 0.3292, 0.5784], ["N", 0.6672, 0.6603, 0.5776], ["N", 0.8292, 0.9956, 0.5799], ["N", 0.6681, 0.1644, 0.5783], ["N", 0.8335, 0.5012, 0.5788], ["N", 0.0025, 0.8322, 0.5846], ["N", 0.0025, 0.3361, 0.5818], ["Ga", 0.1663, 0.6671, 0.5387], ["Ga", 0.3319, 0.9998, 0.5388], ["Ga", 0.1659, 0.1665, 0.5403], ["Ga", 0.3322, 0.4983, 0.5388], ["Ga", 0.5006, 0.833, 0.5373], ["Ga", 0.5, 0.3324, 0.5381], ["Ga", 0.6672, 0.6655, 0.5376], ["Ga", 0.8331, 0.9995, 0.5387], ["Ga", 0.6675, 0.1671, 0.5378], ["Ga", 0.8331, 0.5005, 0.5384], ["Ga", 0.0005, 0.8332, 0.5404], ["Ga", 0.0016, 0.3348, 0.5396], ["N", 0.0, 0.5, 0.5251], ["N", 0.1667, 0.8333, 0.5251], ["N", 0.0, 0.0, 0.5251], ["N", 0.1667, 0.3333, 0.5251], ["N", 0.3333, 0.6667, 0.5251], ["N", 0.3333, 0.1667, 0.5251], ["N", 0.5, 0.5, 0.5251], ["N", 0.6667, 0.8333, 0.5251], ["N", 0.5, 0.0, 0.5251], ["N", 0.6667, 0.3333, 0.5251], ["N", 0.8333, 0.6667, 0.5251], ["N", 0.8333, 0.1667, 0.5251], ["Ga", 0.0, 0.5, 0.4837], ["Ga", 0.1667, 0.8333, 0.4837], ["Ga", 0.0, 0.0, 0.4837], ["Ga", 0.1667, 0.3333, 0.4837], ["Ga", 0.3333, 0.6667, 0.4837], ["Ga", 0.3333, 0.1667, 0.4837], ["Ga", 0.5, 0.5, 0.4837], ["Ga", 0.6667, 0.8333, 0.4837], ["Ga", 0.5, 0.0, 0.4837], ["Ga", 0.6667, 0.3333, 0.4837], ["Ga", 0.8333, 0.6667, 0.4837], ["Ga", 0.8333, 0.1667, 0.4837], ["N", 0.1667, 0.6667, 0.4701], ["N", 0.3333, 1.0, 0.4701], ["N", 0.1667, 0.1667, 0.4701], ["N", 0.3333, 0.5, 0.4701], ["N", 0.5, 0.8333, 0.4701], ["N", 0.5, 0.3333, 0.4701], ["N", 0.6667, 0.6667, 0.4701], ["N", 0.8333, 1.0, 0.4701], ["N", 0.6667, 0.1667, 0.4701], ["N", 0.8333, 0.5, 0.4701], ["N", 0.0, 0.8333, 0.4701], ["N", 1.0, 0.3333, 0.4701], ["Ga", 0.1667, 0.6667, 0.4287], ["Ga", 0.3333, 1.0, 0.4287], ["Ga", 0.1667, 0.1667, 0.4287], ["Ga", 0.3333, 0.5, 0.4287], ["Ga", 0.5, 0.8333, 0.4287], ["Ga", 0.5, 0.3333, 0.4287], ["Ga", 0.6667, 0.6667, 0.4287], ["Ga", 0.8333, 1.0, 0.4287], ["Ga", 0.6667, 0.1667, 0.4287], ["Ga", 0.8333, 0.5, 0.4287], ["Ga", 0.0, 0.8333, 0.4287], ["Ga", 1.0, 0.3333, 0.4287], ["N", 0.0, 0.5, 0.4152], ["N", 0.1667, 0.8333, 0.4152], ["N", 0.0, 0.0, 0.4152], ["N", 0.1667, 0.3333, 0.4152], ["N", 0.3333, 0.6667, 0.4152], ["N", 0.3333, 0.1667, 0.4152], ["N", 0.5, 0.5, 0.4152], ["N", 0.6667, 0.8333, 0.4152], ["N", 0.5, 0.0, 0.4152], ["N", 0.6667, 0.3333, 0.4152], ["N", 0.8333, 0.6667, 0.4152], ["N", 0.8333, 0.1667, 0.4152], ["Ga", 0.0, 0.5, 0.3738], ["Ga", 0.1667, 0.8333, 0.3738], ["Ga", 0.0, 0.0, 0.3738], ["Ga", 0.1667, 0.3333, 0.3738], ["Ga", 0.3333, 0.6667, 0.3738], ["Ga", 0.3333, 0.1667, 0.3738], ["Ga", 0.5, 0.5, 0.3738], ["Ga", 0.6667, 0.8333, 0.3738], ["Ga", 0.5, 0.0, 0.3738], ["Ga", 0.6667, 0.3333, 0.3738], ["Ga", 0.8333, 0.6667, 0.3738], ["Ga", 0.8333, 0.1667, 0.3738], ["N", 0.1667, 0.6667, 0.3602], ["N", 0.3333, 1.0, 0.3602], ["N", 0.1667, 0.1667, 0.3602], ["N", 0.3333, 0.5, 0.3602], ["N", 0.5, 0.8333, 0.3602], ["N", 0.5, 0.3333, 0.3602], ["N", 0.6667, 0.6667, 0.3602], ["N", 0.8333, 1.0, 0.3602], ["N", 0.6667, 0.1667, 0.3602], ["N", 0.8333, 0.5, 0.3602], ["N", 0.0, 0.8333, 0.3602], ["N", 1.0, 0.3333, 0.3602], ["H", 0.3333, 1.0, 0.3387], ["H", 0.1667, 0.1667, 0.3387], ["H", 0.3333, 0.5, 0.3387], ["H", 0.5, 0.8333, 0.3387], ["H", 0.6667, 0.6667, 0.3387], ["H", 0.6667, 0.1667, 0.3387], ["H", 0.8333, 0.5, 0.3387], ["H", 0.0, 0.8333, 0.3387], ["H", 1.0, 0.3333, 0.3387], ["Ga", 0.9953, 0.5016, 0.9979], ["Ga", 0.171, 0.8392, 0.0002], ["Ga", 0.9992, 0.0006, 0.9998], ["Ga", 0.1686, 0.3365, 0.0009], ["Ga", 0.3317, 0.6639, 0.0003], ["Ga", 0.3348, 0.1689, 0.0024], ["Ga", 0.4966, 0.5009, 0.9999], ["Ga", 0.6652, 0.8319, 0.0035], ["Ga", 0.5016, 0.0023, 0.0023], ["Ga", 0.6696, 0.3389, 0.9995], ["Ga", 0.8355, 0.6702, 0.0006], ["Ga", 0.8405, 0.1668, 0.9977], ["N", 0.1643, 0.6675, 0.0119], ["N", 0.3353, 0.0023, 0.0159], ["N", 0.1658, 0.1675, 0.0135], ["N", 0.3336, 0.5011, 0.0155], ["N", 0.4967, 0.8328, 0.0142], ["N", 0.5026, 0.337, 0.0133], ["N", 0.6663, 0.664, 0.0139], ["N", 0.8332, 0.0007, 0.014], ["N", 0.674, 0.1709, 0.0118], ["N", 0.8344, 0.5045, 0.0141], ["N", 0.0037, 0.8374, 0.0134], ["N", 0.0001, 0.3368, 0.0123], ["Ga", 0.1658, 0.6664, 0.0541], ["Ga", 0.3331, 0.9999, 0.056], ["Ga", 0.1663, 0.1668, 0.0549], ["Ga", 0.3336, 0.5001, 0.0556], ["Ga", 0.4985, 0.8327, 0.0553], ["Ga", 0.501, 0.3345, 0.0548], ["Ga", 0.6664, 0.6651, 0.0551], ["Ga", 0.834, 0.0011, 0.0551], ["Ga", 0.6687, 0.168, 0.0542], ["Ga", 0.8339, 0.5008, 0.0549], ["Ga", 0.0009, 0.8342, 0.0548], ["Ga", 0.9998, 0.3342, 0.0541], ["N", 0.0, 0.5, 0.0685], ["N", 0.1667, 0.8333, 0.0685], ["N", 0.0, 0.0, 0.0685], ["N", 0.1667, 0.3333, 0.0685], ["N", 0.3333, 0.6667, 0.0685], ["N", 0.3333, 0.1667, 0.0685], ["N", 0.5, 0.5, 0.0685], ["N", 0.6667, 0.8333, 0.0685], ["N", 0.5, 0.0, 0.0685], ["N", 0.6667, 0.3333, 0.0685], ["N", 0.8333, 0.6667, 0.0685], ["N", 0.8333, 0.1667, 0.0685], ["Ga", 0.0, 0.5, 0.1099], ["Ga", 0.1667, 0.8333, 0.1099], ["Ga", 0.0, 0.0, 0.1099], ["Ga", 0.1667, 0.3333, 0.1099], ["Ga", 0.3333, 0.6667, 0.1099], ["Ga", 0.3333, 0.1667, 0.1099], ["Ga", 0.5, 0.5, 0.1099], ["Ga", 0.6667, 0.8333, 0.1099], ["Ga", 0.5, 0.0, 0.1099], ["Ga", 0.6667, 0.3333, 0.1099], ["Ga", 0.8333, 0.6667, 0.1099], ["Ga", 0.8333, 0.1667, 0.1099], ["N", 0.1667, 0.6667, 0.1234], ["N", 0.3333, 1.0, 0.1234], ["N", 0.1667, 0.1667, 0.1234], ["N", 0.3333, 0.5, 0.1234], ["N", 0.5, 0.8333, 0.1234], ["N", 0.5, 0.3333, 0.1234], ["N", 0.6667, 0.6667, 0.1234], ["N", 0.8333, 1.0, 0.1234], ["N", 0.6667, 0.1667, 0.1234], ["N", 0.8333, 0.5, 0.1234], ["N", 0.0, 0.8333, 0.1234], ["N", 1.0, 0.3333, 0.1234], ["Ga", 0.1667, 0.6667, 0.1648], ["Ga", 0.3333, 1.0, 0.1648], ["Ga", 0.1667, 0.1667, 0.1648], ["Ga", 0.3333, 0.5, 0.1648], ["Ga", 0.5, 0.8333, 0.1648], ["Ga", 0.5, 0.3333, 0.1648], ["Ga", 0.6667, 0.6667, 0.1648], ["Ga", 0.8333, 1.0, 0.1648], ["Ga", 0.6667, 0.1667, 0.1648], ["Ga", 0.8333, 0.5, 0.1648], ["Ga", 0.0, 0.8333, 0.1648], ["Ga", 1.0, 0.3333, 0.1648], ["N", 0.0, 0.5, 0.1784], ["N", 0.1667, 0.8333, 0.1784], ["N", 0.0, 0.0, 0.1784], ["N", 0.1667, 0.3333, 0.1784], ["N", 0.3333, 0.6667, 0.1784], ["N", 0.3333, 0.1667, 0.1784], ["N", 0.5, 0.5, 0.1784], ["N", 0.6667, 0.8333, 0.1784], ["N", 0.5, 0.0, 0.1784], ["N", 0.6667, 0.3333, 0.1784], ["N", 0.8333, 0.6667, 0.1784], ["N", 0.8333, 0.1667, 0.1784], ["Ga", 0.0, 0.5, 0.2198], ["Ga", 0.1667, 0.8333, 0.2198], ["Ga", 0.0, 0.0, 0.2198], ["Ga", 0.1667, 0.3333, 0.2198], ["Ga", 0.3333, 0.6667, 0.2198], ["Ga", 0.3333, 0.1667, 0.2198], ["Ga", 0.5, 0.5, 0.2198], ["Ga", 0.6667, 0.8333, 0.2198], ["Ga", 0.5, 0.0, 0.2198], ["Ga", 0.6667, 0.3333, 0.2198], ["Ga", 0.8333, 0.6667, 0.2198], ["Ga", 0.8333, 0.1667, 0.2198], ["N", 0.1667, 0.6667, 0.2333], ["N", 0.3333, 1.0, 0.2333], ["N", 0.1667, 0.1667, 0.2333], ["N", 0.3333, 0.5, 0.2333], ["N", 0.5, 0.8333, 0.2333], ["N", 0.5, 0.3333, 0.2333], ["N", 0.6667, 0.6667, 0.2333], ["N", 0.8333, 1.0, 0.2333], ["N", 0.6667, 0.1667, 0.2333], ["N", 0.8333, 0.5, 0.2333], ["N", 0.0, 0.8333, 0.2333], ["N", 1.0, 0.3333, 0.2333], ["H", 0.3333, 1.0, 0.2549], ["H", 0.1667, 0.1667, 0.2549], ["H", 0.3333, 0.5, 0.2549], ["H", 0.5, 0.8333, 0.2549], ["H", 0.6667, 0.6667, 0.2549], ["H", 0.6667, 0.1667, 0.2549], ["H", 0.8333, 0.5, 0.2549], ["H", 0.0, 0.8333, 0.2549], ["H", 1.0, 0.3333, 0.2549], ["O", 0.6792, 0.3235, 0.7448], ["P", 0.0091, 0.5556, 0.6609], ["O", 0.7822, 0.9561, 0.9273], ["O", 0.6632, 0.8413, 0.8236], ["O", 0.9539, 0.5007, 0.9597], ["O", 0.1791, 0.5394, 0.8051], ["Lu", 0.3522, 0.3152, 0.6637], ["O", 0.986, 0.0064, 0.9611], ["O", 0.7057, 0.0439, 0.7908], ["O", 0.4562, 0.4968, 0.9615], ["Lu", 0.6344, 0.4316, 0.8346], ["P", 0.6791, 0.9904, 0.8207], ["O", 0.2136, 0.885, 0.9616], ["O", 0.2073, 0.5067, 0.7387], ["O", 0.4103, 0.3345, 0.8459], ["P", 0.7271, 0.6364, 0.7811], ["Lu", 0.0773, 0.3549, 0.6733], ["O", 0.6897, 0.32, 0.6289], ["Lu", 0.344, 0.6613, 0.8915], ["O", 0.2188, 0.8472, 0.7567], ["P", 0.8417, 0.7032, 0.9309], ["O", 0.2869, 0.099, 0.726], ["O", 0.5915, 0.2158, 0.8459], ["O", 0.9948, 0.5754, 0.6289], ["O", 0.2533, 0.434, 0.8456], ["O", 0.6261, 0.8697, 0.7077], ["O", 0.9231, 0.9831, 0.6349], ["O", 0.2472, 0.3088, 0.7516], ["O", 0.6228, 0.089, 0.6883], ["O", 0.4455, 0.8413, 0.672], ["P", 0.9492, 0.7216, 0.8222], ["O", 0.4565, 0.9505, 0.7306], ["O", 0.183, 0.3399, 0.6371], ["O", 0.9214, 0.4224, 0.7677], ["O", 0.5143, 0.7342, 0.8649], ["O", 0.0026, 0.3767, 0.8395], ["O", 0.6942, 0.6966, 0.9254], ["P", 0.3784, 0.8354, 0.6416], ["O", 0.5302, 0.9674, 0.8314], ["P", 0.987, 0.7224, 0.7062], ["P", 0.4788, 0.0665, 0.8443], ["O", 0.507, 0.495, 0.6305], ["O", 0.0662, 0.7354, 0.8023], ["O", 0.3511, 0.1494, 0.9641], ["Lu", 0.5038, 0.1615, 0.7217], ["O", 0.8031, 0.5635, 0.7655], ["P", 0.2904, 0.4391, 0.7304], ["O", 0.1985, 0.9759, 0.8833], ["O", 0.3803, 0.775, 0.7713], ["O", 0.6554, 0.6292, 0.8491], ["P", 0.6354, 0.6356, 0.6417], ["P", 0.6547, 0.7629, 0.8541], ["O", 0.0347, 0.2457, 0.7823], ["Lu", 0.6465, 0.6921, 0.7168], ["O", 0.8862, 0.1638, 0.9591], ["P", 0.2669, 0.3028, 0.8377], ["O", 0.6905, 0.3791, 0.9615], ["O", 0.3141, 0.4924, 0.9187], ["Lu", 0.2158, 0.9613, 0.794], ["O", 0.4473, 0.5249, 0.7309], ["Lu", 0.5407, 0.1803, 0.6545], ["O", 0.8546, 0.1685, 0.6314], ["O", 0.7816, 0.8688, 0.8705], ["P", 0.1611, 0.2314, 0.7788], ["P", 0.3506, 0.0181, 0.9537], ["O", 0.2446, 0.8401, 0.6358], ["P", 0.3197, 0.4894, 0.9505], ["P", 0.304, 0.9439, 0.8945], ["P", 0.7758, 0.4076, 0.7682], ["O", 0.6377, 0.8057, 0.9659], ["P", 0.3824, 0.9019, 0.7586], ["O", 0.2659, 0.7991, 0.9029], ["O", 0.8484, 0.7126, 0.7116], ["O", 0.0151, 0.1278, 0.9146], ["O", 0.271, 0.3096, 0.8034], ["O", 0.3118, 0.6178, 0.9624], ["O", 0.6127, 0.6309, 0.6731], ["O", 0.9796, 0.6693, 0.6743], ["O", 0.6271, 0.7564, 0.6277], ["O", 0.6985, 0.7201, 0.7606], ["O", 0.4775, 0.0083, 0.9636], ["Lu", 0.8751, 0.2622, 0.805], ["O", 0.2456, 0.3755, 0.7003], ["O", 0.4269, 0.0346, 0.7769], ["O", 0.8157, 0.5551, 0.923], ["O", 0.0079, 0.8511, 0.8404], ["O", 0.7044, 0.9547, 0.6595], ["O", 0.3701, 0.0428, 0.9213], ["O", 0.8089, 0.3263, 0.9203], ["O", 0.1859, 0.1134, 0.6789], ["O", 0.7718, 0.6417, 0.6326], ["O", 0.0304, 0.6444, 0.7253], ["O", 0.5275, 0.7886, 0.9193], ["O", 0.4994, 0.9767, 0.6291], ["O", 0.1964, 0.6118, 0.8572], ["P", 0.8633, 0.0617, 0.651], ["O", 0.1437, 0.1693, 0.8479], ["P", 0.9285, 0.0752, 0.9408], ["O", 0.365, 0.7033, 0.629], ["O", 0.1332, 0.084, 0.7783], ["O", 0.7199, 0.3479, 0.7979], ["O", 0.9364, 0.1324, 0.6778], ["O", 0.8652, 0.7186, 0.9627], ["P", 0.6535, 0.8113, 0.9343], ["Lu", 0.0064, 0.9817, 0.8769], ["Lu", 0.143, 0.6239, 0.7658], ["O", 0.3438, 0.0342, 0.8307], ["O", 0.8456, 0.7449, 0.8011], ["O", 0.4405, 0.0046, 0.8757], ["O", 0.9097, 0.4082, 0.6712], ["O", 0.1547, 0.5824, 0.6682], ["O", 0.0946, 0.8825, 0.7033], ["P", 0.6013, 0.9439, 0.6842], ["O", 0.3445, 0.0109, 0.6834], ["O", 0.7927, 0.0991, 0.8392], ["O", 0.8657, 0.5784, 0.8349], ["O", 0.6056, 0.5215, 0.7965], ["P", 0.8182, 0.4272, 0.9411], ["P", 0.2309, 0.0305, 0.6972], ["P", 0.1509, 0.4962, 0.8358], ["O", 0.5075, 0.2936, 0.6861], ["O", 0.3733, 0.1888, 0.632], ["O", 0.9473, 0.8152, 0.9126], ["O", 0.194, 0.3539, 0.9623]]}, "definitions": "The barrier for holes is the channel's valence edge less the insulator's, and that for electrons is the insulator's conduction edge less the channel's. By our own rule, the glass's valence edge passes over one filled level for every 20 anions, which in oxides usually puts it 0.2 to 0.7 eV under the highest, and with nitrogen can put it further. Its conduction edge passes over up to as many empty levels that are spread over fewer than ten atoms.", "run_times": ["r²SCAN and HSE06 on the channel's crystal (4 atoms): 11 s on 16 vCPUs (Intel Xeon).", "melt, quench and vibrations of the glass with PET-MAD, 6 runs (109 atoms): 2,898 to 3,067 s each on 4 vCPUs (AMD EPYC).", "r²SCAN relaxation of the glass in the DFT code, 6 runs (109 atoms): 310 to 985 s each on 16 vCPUs (Intel Xeon).", "levels of the glass in the DFT code, once with HSE06 and twice with dielectric-dependent PBE0, 6 runs (109 atoms): 480 to 812 s each on 16 vCPUs (Intel Xeon).", "melt and quench of the insulator on the channel with PET-MAD, 10 runs (292 atoms): 722 to 2,071 s each on 16 vCPUs (AMD EPYC, Intel Xeon).", "r²SCAN relaxation of the stack in the DFT code, 10 runs (382 atoms): 522 to 1,397 s each on 16 vCPUs (Intel Xeon)."]}